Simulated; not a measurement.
{"formula": "La8NiRuRh2", "space_group": "P2/m", "property": "plasma frequency and Fermi velocity", "method": {"name": "r²SCAN", "program": "The DFT code and BoltzTraP2 26.3.1", "known_error": "In our tests on 28 metals, its plasma frequencies missed the measured ones by 13% in the median and were mostly too high, most of all in the magnets Fe and FeSn, at 1.7 and 2.6 times the measured."}, "notes": ["BoltzTraP2 interpolated the bands from 2896 irreducible k-points. The sums over the Fermi surface are at 300 K, without spin–orbit coupling. The plasma frequency is Drude's, unscreened. All electrons are taken to have one mean free path λ, which isn't calculated. Correlations that make electrons heavier are left out."], "structure": {"cell": {"a": 6.778, "b": 8.469, "c": 6.812, "beta": 90.62}, "sites": [["La", "2m", 0.2874, 0, 0.675], ["La", "2n", 0.2813, 0.5, 0.6757], ["La", "4o", 0.2115, 0.2504, 0.1706], ["Ni", "1a", 0, 0, 0], ["Ru", "1b", 0, 0.5, 0], ["Rh", "2l", 0.5, 0.2492, 0.5]], "relaxed_in": "r²SCAN", "starting_structure": "a calculated one from the Alexandria database"}, "values": {"plasma_frequency_eV": 2.51, "rms_fermi_velocity_1e5_m_per_s": 2.95, "resistivity_times_mean_free_path_1e-16_ohm_m2": 24.7, "lowest_plasma_frequency_eV": 2.47, "highest_plasma_frequency_eV": 2.56, "resistivity_times_mean_free_path_along_best_axis_1e-16_ohm_m2": 23.6, "resistivity_times_mean_free_path_along_worst_axis_1e-16_ohm_m2": 25.5}, "ground_state": {"method": "r²SCAN", "program": "dft", "energy_above_hull_meV_per_atom": 43, "magnetic_order": "none"}, "notes_on_the_results": {"notes": ["The plasma frequency is 2.56 eV at 4° from the normal to the ab plane, 2.49 at 4° from a and 2.47 along b, with a root mean square of 2.51. On their own k-mesh, these sums have 0.90 states per eV and atom at the Fermi level.", "The resistivity times λ is 23.6 × 10⁻¹⁶ Ω m² at 12° from the normal to the ab plane, 25.3 at 12° from a and 25.5 along b, with a harmonic mean of 24.7."]}, "run_times": {"this_property": ["r²SCAN single point with band energies, 11 runs (12 atoms, 108 k-points): from 23 s (bands at 65 k-points) to 90 s (bands at 965 k-points) on 16 vCPUs (AMD EPYC), summing to 10 min.", "BoltzTraP2, band interpolation and Boltzmann transport, 5 runs (12 atoms, 9 bands): from 2 s (168 irreducible k-points) to 51 s (2,896 irreducible k-points) on 4 vCPUs (AMD EPYC), summing to 67 s.", "Together these used 2.8 vCPU-hours."]}}